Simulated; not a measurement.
{"formula": "C12H6N4", "space_group": "P2_1/c", "property": "electric field gradients and quadrupole couplings", "method": {"name": "r²SCAN+rVV10", "program": "dft", "known_error": "In our tests on 74 crystals, 83 quadrupole couplings of various elements lay typically 10% from the measured ones, and within 25% four times in five, though small ones can be far off."}, "notes": ["The gradients are for atoms at rest. Vzz is the tensor's principal value of largest size. A coupling is the size of eQVzz/h, for the isotope's tabulated quadrupole moment Q (Stone, IAEA, INDC(NDS)-0833, 2021). A site's number counts its element's sites in the structure's order.", "Our tests had no ²H, and no ¹⁴N in a molecule. Where water or a CH₃, NH₃ or NH₄ group turns, a measured coupling is an average, and can be far smaller.", "The remaining notes are on the crystal's structure and ground state.", "In a crystal of molecules, the gap in r²SCAN+rVV10 was typically 35 to 45% narrower than by G₀W₀ in our tests."], "values": {"sites": {"C1": {"Vzz_1e21_V_per_m2": 2.69, "asymmetry": 0.55}, "C2": {"Vzz_1e21_V_per_m2": 4.14, "asymmetry": 0.12}, "C3": {"Vzz_1e21_V_per_m2": 3.57, "asymmetry": 0.15}, "C4": {"Vzz_1e21_V_per_m2": 3.16, "asymmetry": 0.23}, "C5": {"Vzz_1e21_V_per_m2": -1.78, "asymmetry": 0.33}, "C6": {"Vzz_1e21_V_per_m2": -3.69, "asymmetry": 0.04}, "H1": {"Vzz_1e21_V_per_m2": 2.82, "asymmetry": 0.04, "isotope": "2H", "quadrupole_coupling_size_MHz": 0.195, "highest_NQR_line_MHz": 0.148}, "H2": {"Vzz_1e21_V_per_m2": 2.82, "asymmetry": 0.06, "isotope": "2H", "quadrupole_coupling_size_MHz": 0.195, "highest_NQR_line_MHz": 0.149}, "H3": {"Vzz_1e21_V_per_m2": 2.87, "asymmetry": 0.02, "isotope": "2H", "quadrupole_coupling_size_MHz": 0.198, "highest_NQR_line_MHz": 0.15}, "N1": {"Vzz_1e21_V_per_m2": -9.78, "asymmetry": 0.21, "Vzz_axis": "at 57° to its shortest bond (to C)", "isotope": "14N", "quadrupole_coupling_size_MHz": 4.83, "highest_NQR_line_MHz": 3.88}, "N2": {"Vzz_1e21_V_per_m2": -8.44, "asymmetry": 0.09, "Vzz_axis": "towards a neighbouring C", "isotope": "14N", "quadrupole_coupling_size_MHz": 4.17, "highest_NQR_line_MHz": 3.23}}}, "structure": {"cell": {"a": 3.654, "b": 9.937, "c": 12.688, "beta": 92.35}, "sites": [["C", "4e", 0.0287, 0.0584, 0.465], ["C", "4e", 0.0091, 0.7047, 0.5715], ["C", "4e", 0.059, 0.6888, 0.0032], ["C", "4e", 0.1312, 0.2303, 0.8305], ["C", "4e", 0.2161, 0.1365, 0.307], ["C", "4e", 0.3746, 0.1049, 0.2085], ["H", "4e", 0.0804, 0.6035, 0.5486], ["H", "4e", 0.1754, 0.1508, 0.7739], ["H", "4e", 0.169, 0.7049, 0.9265], ["N", "4e", 0.1661, 0.032, 0.3712], ["N", "4e", 0.5107, 0.0806, 0.13]], "relaxed_in": "r²SCAN+rVV10", "starting_structure": "a measured one from the Crystallography Open Database"}, "ground_state": {"method": "r²SCAN+rVV10", "program": "dft", "energy_above_hull_meV_per_atom": 298, "magnetic_order": "none"}, "notes_on_the_results": {"notes": ["By Löwdin's projections, N1's p orbital along the axis of Vzz holds 1.61 electrons, and the two across it 1.14 each on average; N2's p orbital along the axis of Vzz holds 1.49 electrons, and the two across it 1.10 each on average. These counts move charge from anions to cations, so they compare only between sites with like neighbours, and to about 0.03 electron. In our tests such counts followed large changes of a gradient, but not always those of about 10%.", "The remaining notes are on the crystal's structure and ground state.", "Its volume ends 7% smaller than in the measured structure from which it began. The calculation leaves out thermal and zero-point expansion."]}, "run_times": {"this_property": ["r²SCAN+rVV10 single point with electric field gradients (44 atoms, 80 k-points): 19 s on 16 vCPUs (Intel Xeon).", "r²SCAN+rVV10 single point (44 atoms, 80 k-points): 22 s on 16 vCPUs (Intel Xeon).", "Together these used 11 vCPU-minutes."]}}